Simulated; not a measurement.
{"formula": "Sr3PtZn2", "space_group": "Pnma", "property": "orbital make-up of the electronic states", "method": {"name": "r²SCAN, with Löwdin's projections of the states", "program": "our DFT code", "known_error": "In our tests on 61 crystals, our DFT code and VASP agreed within 0.05 eV on a centre and 1 point on a share nine times in ten, but another choice of orbitals often changes a share by 10 to 60% of itself, and typically moves a centre by 0.1 eV, or by 0.3 for an early metal's d and 0.7 for a metal's p."}, "notes": ["Our DFT code projects the states on free atoms' orbitals, made orthogonal by Löwdin's method, and our own script averages over energy, so counts and shares are approximate.", "A shell's centre is the mean energy of the middle 80% of its filled states, over all its element's atoms, and its marks are the means around their 10% and 90% points. Its count includes its share of the bonds, so a formally empty shell has one too.", "In our tests against measurement (in arXiv:1505.05245 and arXiv:2007.11150), r²SCAN put the d states of Zn and Cd 1.6 to 3.2 eV too high.", "Energies are from the Fermi level, and states are counted down to −12 eV, or −17 for Zn 3d. A shell may have gaps between its marks, so its centre is a mean and needn't be a level. Weight in a distant band can pull a mark far out, and the centre too.", "Densities of states are of both spins, and are converged to about 5%, except beside narrow peaks and in dips. Those at the Fermi level are averaged over about 0.1 eV, so beside a steep edge they take in its tail.", "The empty d shell of Sr is projected on for the shares, and not for the counts.", "The d shell of Sr is wide enough to take in part of the neighbours' states, so its weight at the Fermi level can be too high.", "These states are calculated without spin–orbit coupling, which would split Pt 5d."], "caution": "Some of these results are doubtful; see the notes after them.", "structure": {"cell": {"a": 12.718, "b": 4.44, "c": 12.998}, "sites": [["Sr", "4c", 0.0591, 0.25, 0.1268], ["Sr", "4c", 0.2167, 0.25, 0.7958], ["Sr", "4c", 0.3872, 0.25, 0.0509], ["Pt", "4c", 0.1234, 0.25, 0.3679], ["Zn", "4c", 0.2906, 0.25, 0.4844], ["Zn", "4c", 0.4681, 0.25, 0.8141]], "relaxed_in": "r²SCAN", "starting_structure": "a calculated one from the Alexandria database"}, "values": {"filled_shells": {"Pt 5d": {"electrons_per_atom": 9.5, "centre_eV": -3.16, "lower_mark_eV": -4.0, "upper_mark_eV": -2.5}, "Zn 3d": {"electrons_per_atom": 10.0, "centre_eV": -7.41, "lower_mark_eV": -7.5, "upper_mark_eV": -7.3}}, "states_at_the_fermi_level_per_eV_per_atom": 0.67, "mean_states_per_eV_per_atom_in_ranges_from_the_fermi_level": {"−1.5 to 0 eV": 0.44, "−0.3 to 0 eV": 0.59, "0 to 0.3 eV": 0.7, "0 to 1.5 eV": 0.86}, "shares_at_the_fermi_level_percent": {"Sr 4d": 55, "Pt 5d": 4, "the rest": 41}, "states_at_the_fermi_level_per_eV_per_atom_of_its_element": {"Sr 4d": 0.73, "Pt 5d": 0.17, "Zn 3d": 0.006}}, "ground_state": {"method": "r²SCAN", "program": "our DFT code", "energy_above_hull_meV_per_atom": 7, "magnetic_order": "none"}, "notes_on_the_results": {"notes": ["Within 1.5 eV of the Fermi level the density of states, per eV and atom and averaged over about 0.1 eV, is highest (1.11) at +0.90 eV. Within 1.5 eV of the Fermi level it is lowest (0.14) at the lower end of that range.", "The rest of the states lies in shells that aren't named, such as most elements' outer s, or in no orbital, as between the atoms. At the Fermi level it is so large that the named shells are a poor description. Most metals' empty p shells aren't projected on, so their neighbours' counts and shares take in part of that weight."]}, "run_times": {"this_property": ["Our DFT code, r²SCAN single point with density of states, 2 runs (24 atoms, 72 k-points, 450-point k-mesh for the density of states, spin-polarised): 19 to 22 min each on 16 vCPUs (AMD EPYC).", "Of these, the runs added for the analysis of the shells (methods run: r²SCAN) used 5.7 vCPU-hours.", "Of these, the runs added for the analysis of the Fermi level (methods run: r²SCAN) used 5.0 vCPU-hours.", "A calculation may also rest on runs that weren't added for it."]}}